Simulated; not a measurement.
{"formula": "Na3Co(NO2)6", "space_group": "R-3", "property": "Bader charges", "method": {"name": "r²SCAN+U (U = 2.3 eV on Co), with Bader's analysis of the density", "program": "our DFT code", "known_error": "In our tests on over 100 crystals, our DFT code's and VASP's mean charges of an element differed by 0.01 e in the median, and by about 0.3 e at most, in perchlorates, where our DFT code's match a calculation with all the electrons."}, "notes": ["A Bader charge is not an oxidation state: in a salt it's usually smaller, and in an alloy it also counts how the atoms share the space.", "Our own script averages the atoms' charges, and gives any maximum of the density on a bond between two like atoms of a non-metal or metalloid to those atoms.", "The remaining notes are on the crystal's structure and ground state.", "In a compound of low-spin Fe, Co or Ni without moments, the gap in r²SCAN+U can be too wide as well as too narrow."], "structure": {"cell": {"a": 7.812, "c": 14.705}, "sites": [["Na", "3a", 0, 0, 0], ["Na", "6c", 0, 0, 0.2345], ["Co", "3b", 0, 0, 0.5], ["N", "18f", 0.0888, 0.539, 0.2399], ["O", "18f", 0.0717, 0.5348, 0.8002], ["O", "18f", 0.0893, 0.5285, 0.3231]], "relaxed_in": "r²SCAN+U (U = 2.3 eV on Co)", "starting_structure": "a measured one from the Crystallography Open Database"}, "values": {"mean_charges_e": {"Na": 0.91, "Co": 1.23, "N": 0.49, "O": -0.57}, "mean_basin_volumes_Å3": {"Na": 8.5, "Co": 8.1, "N": 7.3, "O": 15.1}}, "ground_state": {"method": "r²SCAN+U", "program": "our DFT code", "energy_above_hull_meV_per_atom": 123, "magnetic_order": "none"}, "run_times": {"this_property": ["Our DFT code, r²SCAN+U single point with Bader charges (22 atoms, 162 k-points): 11 s on 16 vCPUs (AMD EPYC)."]}}